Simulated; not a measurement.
{"formula": "CuZn5", "space_group": "Cm", "property": "relaxed structure and formation energy", "method": {"name": "r²SCAN", "program": "dft", "known_error": "On alloys and other crystals with few anions or none in our tests, it missed measured formation enthalpies by 0.05 eV per atom and volumes by 1.5% on average. Its competing phases and elements may have used any of our builds. Put on one zero, their energies agreed within 0.13 meV per atom in nine of ten, but about one magnetic run in fifty ended in another state."}, "notes": ["A learned potential took the relaxation's first steps, and DFT finished it. No distortion of lower symmetry was looked for, except any that an order of spins or orbitals brings, so the crystal may be unstable against one.", "The hull is built from a list of measured and predicted phases of these elements, in the same method. Most of those were relaxed by a learned potential and then loosely by DFT, which in a few left the potential's cell as it was.", "In our tests the cohesive energies of 22 transition metals missed by 0.4 eV per atom on average, and a compound carries its elements' errors in proportion.", "The states at the Fermi level are averaged over about 0.1 eV.", "A label such as Zn1 counts that element's sites, in the structure's order.", "The formation energy is relative to fcc Cu and hcp Zn."], "caution": "Some of these results are doubtful; see the notes after them.", "structure": {"cell": {"a": 9.647, "b": 2.725, "c": 6.3, "beta": 103.18}, "sites": [["Cu", "2a", 0, 0, 0], ["Zn", "2a", 0.0574, 0, 0.6163], ["Zn", "2a", 0.3388, 0, 0.6778], ["Zn", "2a", 0.3926, 0, 0.2725], ["Zn", "2a", 0.6668, 0, 0.3311], ["Zn", "2a", 0.7201, 0, 0.9484]], "relaxed_in": "r²SCAN", "before_relaxation": {"source": "a calculated one from the Alexandria database", "space_group": "Cm", "cell": {"a": 9.854, "b": 2.785, "c": 6.376, "beta": 103.77}, "sites": [["Cu", "2a", 0, 0, 0], ["Zn", "2a", 0.0572, 0, 0.6164], ["Zn", "2a", 0.3386, 0, 0.6773], ["Zn", "2a", 0.3935, 0, 0.2734], ["Zn", "2a", 0.6674, 0, 0.3325], ["Zn", "2a", 0.7199, 0, 0.9485]]}}, "values": {"formation_energy_eV_per_atom": -0.056, "energy_above_hull_meV_per_atom": 5, "cohesive_energy_eV_per_atom": 1.93, "band_gap_eV": 0.0, "states_at_fermi_level_per_eV_per_atom": 0.18, "unenhanced_sommerfeld_coefficient_mJ_per_K2_per_mol_of_atoms": 0.42, "density_g_per_cm3": 8.04, "volume_Å3_per_atom": 13.44, "magnetic_order": "none", "dimensions_of_bonding": 3, "is_polar": true, "nearest_neighbours_Å": {"Zn–Zn": 2.58, "Cu–Zn": 2.59}, "neighbours": {"Cu": "10 Zn at 2.59 to 2.70 Å and 2 Cu at 2.73 Å [anticuboctahedron]", "Zn1": "1 Cu at 2.60 Å and 11 Zn at 2.61 to 2.74 Å [anticuboctahedron]", "Zn2": "10 Zn at 2.61 to 2.78 Å and 2 Cu at 2.64 Å [anticuboctahedron]", "Zn3": "10 Zn at 2.59 to 2.74 Å and 2 Cu at 2.59 Å [anticuboctahedron]", "Zn4": "10 Zn at 2.58 to 2.78 Å and 2 Cu at 2.70 Å [anticuboctahedron]", "Zn5": "9 Zn at 2.58 to 2.73 Å and 3 Cu (2 at 2.61 and 1 at 2.65 Å) [anticuboctahedron]"}, "lowest_mixture_of_other_formulas": [{"formula": "CuZn7", "space_group": "P-6m2", "share_of_atoms": 0.794, "formation_energy_eV_per_atom": -0.048, "structure_is_from": "Alexandria"}, {"formula": "Cu17Zn35", "space_group": "P1", "share_of_atoms": 0.206, "formation_energy_eV_per_atom": -0.115, "structure_is_from": "the Materials Project"}], "energy_above_that_mixture_meV_per_atom": 5}, "notes_on_the_results": {"notes": ["Another structure of this formula, one from OQMD in space group P-62m, lies 5 meV per atom below the crystal. That structure has a formation energy of −0.062 eV per atom and 13.4 Å³ per atom, and is listed with 6 atoms in its primitive cell. On its own mesh of k-points, that structure's gap is zero in r²SCAN.", "No lower state came from starting with parallel spins."]}, "run_times": {"relaxation_and_ground_state": ["The learned potential PET-MAD, first guess at the structure, which DFT may not use (6 atoms): 13 s on 4 vCPUs (Intel Xeon).", "r²SCAN single point, 5 runs (6 atoms): from 11 s (120 k-points, spin-polarised) to 31 s (1,152 k-points) on 4 vCPUs, summing to 93 s.", "r²SCAN relaxation, 2 runs (6 atoms): 17 s (1,152 k-points, 4 steps) and 20 s (480 k-points, 6 steps) on 16 vCPUs.", "r²SCAN single point with band energies (6 atoms, 588 k-points, bands at 776 k-points): 12 s on 16 vCPUs (AMD EPYC).", "Together these used 20 vCPU-minutes."]}}